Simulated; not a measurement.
{"formula": "TiPt2Au", "space_group": "Pmmn", "property": "Bader charges", "method": {"name": "r²SCAN, with Bader's analysis of the density", "program": "our DFT code", "known_error": "In our tests on over 100 crystals, our DFT code's and VASP's mean charges of an element differed by 0.01 e in the median, and by about 0.3 e at most, in perchlorates, where our DFT code's match a calculation with all the electrons."}, "notes": ["A Bader charge is not an oxidation state: in a salt it's usually smaller, and in an alloy it also counts how the atoms share the space.", "Our own script averages the atoms' charges, and gives any maximum of the density on a bond between two like atoms of a non-metal or metalloid to those atoms.", "Electrons between the atoms, as in an electride, count as an atom's unless the density has a maximum there.", "The values leave out spin–orbit coupling."], "structure": {"origin_choice": 2, "cell": {"a": 4.6, "b": 5.594, "c": 4.856}, "sites": [["Ti", "2a", 0.25, 0.25, 0.1722], ["Pt", "4e", 0.25, 0.0008, 0.6727], ["Au", "2b", 0.25, 0.75, 0.1664]], "relaxed_in": "r²SCAN", "starting_structure": "a calculated one from the Alexandria database"}, "values": {"mean_charges_e": {"Ti": 1.67, "Pt": -0.63, "Au": -0.41}, "mean_basin_volumes_Å3": {"Ti": 9.1, "Pt": 18.1, "Au": 17.2}}, "ground_state": {"method": "r²SCAN", "program": "our DFT code", "energy_above_hull_meV_per_atom": 34, "magnetic_order": "none"}, "run_times": {"this_property": ["Our DFT code, r²SCAN single point with Bader charges (8 atoms, 756 k-points): 33 s on 4 vCPUs (AMD EPYC)."]}}